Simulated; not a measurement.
{"formula": "La8Ge5Sb", "space_group": "I-4", "property": "Mössbauer parameters", "of": {"nucleus": "121Sb"}, "method": {"name": "r²SCAN", "program": "dft", "known_error": "In our tests its isomer shifts missed 16 measured ones by 0.5 mm/s on average, and its quadrupole couplings missed 83 measured ones of various elements, three of them Sb's, by 10% in the median."}, "notes": ["The parameters are for atoms at rest. Velocities are for the γ ray of 37.13 keV. The coupling is eQVzz, for the ground level's tabulated quadrupole moment Q of −543 mb (Stone, IAEA, INDC(NDS)-0833, 2021).", "The isomer shift is against InSb, from the density at the nucleus by a straight line that is fitted to the measured shifts of 16 sites. In our tests that line put InSb itself at +0.47 mm/s, and not at zero. How well it ranks similar crystals hasn't been tested.", "Spin–orbit coupling is left out, which can move the gradients at and beside Sb. In our tests it moved some heavy elements' by next to nothing, and Bi's in Bi₂Se₃ by over half."], "structure": {"cell": {"a": 9.472, "c": 9.415}, "sites": [["La", "8g", 0.0647, 0.313, 0.9376], ["La", "8g", 0.0689, 0.1737, 0.312], ["Ge", "2a", 0, 0, 0], ["Ge", "8g", 0.1266, 0.2493, 0.6245], ["Sb", "2c", 0, 0.5, 0.25]], "relaxed_in": "r²SCAN", "starting_structure": "a calculated one from the Alexandria database"}, "values": {"sites": {"Sb": {"isomer_shift_mm_per_s": 1.18, "quadrupole_coupling_mm_per_s": -2.78, "Vzz_1e21_V_per_m2": 6.33, "asymmetry": 0, "Vzz_axis": "along c"}}}, "ground_state": {"method": "r²SCAN", "program": "dft", "energy_above_hull_meV_per_atom": 4, "magnetic_order": "none"}, "notes_on_the_results": {"notes": ["By Löwdin's projections, Sb's valence shell holds 1.51 s and 3.83 p electrons, of which the p orbital along the axis of Vzz holds 1.27 electrons, and the two across it 1.28 each on average. These counts move charge from anions to cations, so they compare only between sites with like neighbours, and to about 0.03 electron. In our tests an imbalance of under 0.2 electron followed the gradient poorly. In a few test crystals an s electron was worth about −19 mm/s of shift, and a p electron +1."]}, "run_times": {"this_property": ["r²SCAN single point with electric field gradients, 2 runs (14 atoms): 21 s (6×6×6 k-mesh) and 43 s (500 k-points) on 16 vCPUs (AMD EPYC).", "r²SCAN single point (14 atoms, 6×6×6 k-mesh): 37 s on 16 vCPUs (AMD EPYC).", "Together these used 27 vCPU-minutes."]}}